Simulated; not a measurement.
{"formula": "Zr2Ni2Sn", "space_group": "P4_2/mnm", "property": "electric field gradients and quadrupole couplings", "method": {"name": "r²SCAN", "program": "our DFT code", "known_error": "In our tests on 74 crystals, 83 quadrupole couplings of various elements lay typically 10% from the measured ones, and within 25% four times in five, though small ones can be far off."}, "notes": ["The gradients are for atoms at rest. Vzz is the tensor's principal value of largest size. A coupling is the size of eQVzz/h, for the isotope's tabulated quadrupole moment Q (Stone, IAEA, INDC(NDS)-0833, 2021). A site's number counts its element's sites in the structure's order.", "Spin–orbit coupling is left out, which can move the gradients at and beside Sn. In our tests it moved some heavy elements' by next to nothing, and Bi's in Bi₂Se₃ by over half.", "The gradient at Ni is less sure than the known error says. In our repeats of gradients over 0.3 × 10²¹ V/m² that passed our other checks, our DFT code's and VASP's sizes differed by over a quarter at 17 of 48 sites of Ni and 12 of 44 of Ir, against 4% of all others."], "caution": "Some of these results are doubtful; see the notes after them.", "values": {"sites": {"Zr1": {"Vzz_1e21_V_per_m2": 6.58, "asymmetry": 0.4, "isotope": "91Zr", "quadrupole_coupling_size_MHz": 28.0, "highest_NQR_line_MHz": 8.15}, "Zr2": {"Vzz_1e21_V_per_m2": -8.55, "asymmetry": 0.98, "isotope": "91Zr", "quadrupole_coupling_size_MHz": 36.4, "highest_NQR_line_MHz": 9.66}, "Ni": {"Vzz_1e21_V_per_m2": -2.46, "asymmetry": 0.01, "Vzz_axis": "towards a neighbouring Ni", "isotope": "61Ni", "quadrupole_coupling_size_MHz": 9.63, "highest_NQR_line_MHz": 4.81}, "Sn": {"Vzz_1e21_V_per_m2": 11.8, "asymmetry": 0.0}}}, "structure": {"cell": {"a": 7.067, "c": 6.82}, "sites": [["Zr", "4f", 0.1556, 0.1556, 0], ["Zr", "4g", 0.3178, 0.6822, 0], ["Ni", "8j", 0.3743, 0.3743, 0.215], ["Sn", "4d", 0, 0.5, 0.25]], "relaxed_in": "r²SCAN", "starting_structure": "a calculated one from the Materials Project"}, "ground_state": {"method": "r²SCAN", "program": "our DFT code", "energy_above_hull_meV_per_atom": 37, "magnetic_order": "none"}, "notes_on_the_results": {"notes": ["Among the atoms of Ni, Vzz lies along 4 different directions.", "By Löwdin's projections, Ni's d orbitals hold 8.83 electrons, and dxy + dx²−y² − (dxz + dyz)/2 − dz² is 0.00, with z along the axis of Vzz. These counts move charge from anions to cations, so they compare only between sites with like neighbours, and to about 0.03 electron. A positive imbalance makes Vzz more positive, but uneven p orbitals, which aren't counted, often outweigh it.", "At Zr1, Zr2 and Sn, a coarser mesh of k-points may change the gradient by up to a quarter, or by 0.04 × 10²¹ V/m² where it is small.", "Where the asymmetry is near 1, Vzz's sign and axis say little."]}, "run_times": {"this_property": ["Our DFT code, r²SCAN single point with electric field gradients, 2 runs (20 atoms): 15 s (250 k-points) and 29 s (588 k-points) on 16 vCPUs (AMD EPYC).", "Our DFT code, r²SCAN single point (20 atoms, 250 k-points): 24 s on 16 vCPUs (AMD EPYC).", "Together these used 18 vCPU-minutes."]}}